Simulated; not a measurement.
{"series": "Ga in conducting borides, oxides and phosphides, on a metal's site", "what_changes": "the host", "about": "These values are gathered from the members' own records, and the series may have further members that aren't given here. A pair of members is compared in the methods that have both. The methods disagree on it if two put it in opposite orders, each by more than any stated margin, and it's otherwise too close to tell if one is within that margin. Signs are counted likewise. A percentage is null where the mean size is within the margin. Agreement between methods doesn't show that they're right.", "quantities": [{"quantity": "the solution energy from the guest's element, with the replaced atom going to its own pure element, in eV", "methods_and_checks": [{"for": ["TiB₂ (Ti site)", "ZrB₂ (Zr site)", "NbB₂ (Nb site)", "MoP (Mo site)", "HfB₂ (Hf site)", "TaB₂ (Ta site)", "IrO₂ (Ir site)"], "about": "Calculated in the DFT code at 0 K, at r²SCAN's structures, which began from a learned potential's search. The other methods are single points. These solution energies haven't been checked against measurements."}, {"for": ["RuO₂ (Ru site)"], "about": "The other methods are single points. These solution energies haven't been checked against measurements."}], "members": [{"member": "TiB₂ (Ti site)", "note": "Its own record lists a doubt.", "r²SCAN": 5.62, "PBEsol": 5.51, "RPBE": 5.33, "optB86b-vdW": 5.51}, {"member": "ZrB₂ (Zr site)", "note": "Its own record lists a doubt.", "r²SCAN": 5.29, "PBEsol": 5.16, "RPBE": 4.99, "optB86b-vdW": 5.15}, {"member": "NbB₂ (Nb site)", "note": "Its own record lists a doubt.", "r²SCAN": 4.44, "PBEsol": 4.38, "RPBE": 4.24, "optB86b-vdW": 4.3}, {"member": "MoP (Mo site)", "r²SCAN": 3.6, "PBEsol": 3.53, "RPBE": 3.38, "optB86b-vdW": 3.45}, {"member": "RuO₂ (Ru site)"}, {"member": "HfB₂ (Hf site)", "note": "Its own record lists a doubt.", "r²SCAN": 5.48, "PBEsol": 5.35, "RPBE": 5.12, "optB86b-vdW": 5.31}, {"member": "TaB₂ (Ta site)", "note": "Its own record lists a doubt.", "r²SCAN": 4.2, "PBEsol": 4.11, "RPBE": 3.87, "optB86b-vdW": 3.98}, {"member": "IrO₂ (Ir site)", "r²SCAN": -2.66, "PBEsol": -2.65, "RPBE": -2.59, "optB86b-vdW": -2.62}]}, {"quantity": "the migration barrier of the guest and a vacancy as a pair, along the easiest direction, in eV", "methods_and_checks": [{"for": ["TiB₂ (Ti site)", "ZrB₂ (Zr site)", "NbB₂ (Nb site)", "MoP (Mo site)", "HfB₂ (Hf site)", "TaB₂ (Ta site)", "IrO₂ (Ir site)"], "about": "Calculated in the DFT code at 0 K, at r²SCAN's structures, which began from a learned potential's search. The other methods are single points. In compounds, activation energies were on average 51% off the measured ones, and 9 of 10 were too high. That misses our mark for the values."}, {"for": ["RuO₂ (Ru site)"], "about": "The other methods are single points. In compounds, activation energies were on average 51% off the measured ones, and 9 of 10 were too high. That misses our mark for the values."}], "members": [{"member": "TiB₂ (Ti site)", "note": "A host atom's hop limits the path, and atoms can take wrong sites well under its top. Cycles with two host atoms on wrong sites weren't tried, so the barrier is an upper bound. Its own record lists a doubt.", "r²SCAN": 5.17, "PBEsol": 5.33, "RPBE": 4.95, "optB86b-vdW": 5.11}, {"member": "ZrB₂ (Zr site)", "note": "Its own record lists a doubt.", "r²SCAN": 4.72, "PBEsol": 4.76, "RPBE": 4.53, "optB86b-vdW": 4.64}, {"member": "NbB₂ (Nb site)", "note": "Its own record lists a doubt.", "r²SCAN": 4.62, "PBEsol": 4.81, "RPBE": 4.44, "optB86b-vdW": 4.53}, {"member": "MoP (Mo site)", "note": "Its own record lists a doubt.", "r²SCAN": 3.82, "PBEsol": 3.72, "RPBE": 3.53, "optB86b-vdW": 3.64}, {"member": "RuO₂ (Ru site)"}, {"member": "HfB₂ (Hf site)", "note": "Its own record lists a doubt.", "r²SCAN": 5.24, "PBEsol": 5.24, "RPBE": 4.94, "optB86b-vdW": 5.09}, {"member": "TaB₂ (Ta site)", "note": "Its own record lists a doubt.", "r²SCAN": 4.64, "PBEsol": 4.77, "RPBE": 4.35, "optB86b-vdW": 4.47}, {"member": "IrO₂ (Ir site)", "note": "Its own record lists a doubt.", "r²SCAN": 4.39, "PBEsol": 4.34, "RPBE": 3.77, "optB86b-vdW": 4.21}]}, {"quantity": "the activation energy at a fixed concentration of vacancies, in eV", "methods_and_checks": [{"for": ["TiB₂ (Ti site)", "ZrB₂ (Zr site)", "NbB₂ (Nb site)", "MoP (Mo site)", "HfB₂ (Hf site)", "TaB₂ (Ta site)", "IrO₂ (Ir site)"], "about": "Calculated in the DFT code at 0 K, at r²SCAN's structures, which began from a learned potential's search. The other methods are single points. In compounds, activation energies were on average 51% off the measured ones, and 9 of 10 were too high. That misses our mark for the values."}, {"for": ["RuO₂ (Ru site)"], "about": "The other methods are single points. In compounds, activation energies were on average 51% off the measured ones, and 9 of 10 were too high. That misses our mark for the values."}], "members": [{"member": "TiB₂ (Ti site)", "note": "A host atom's hop limits the path, and atoms can take wrong sites well under its top. Cycles with two host atoms on wrong sites weren't tried, so the barrier is an upper bound. Its own record lists a doubt.", "r²SCAN": 4.97, "PBEsol": 5.15, "RPBE": 4.75, "optB86b-vdW": 4.91}, {"member": "ZrB₂ (Zr site)", "note": "Its own record lists a doubt.", "r²SCAN": 4.22, "PBEsol": 4.49, "RPBE": 4.2, "optB86b-vdW": 4.29}, {"member": "NbB₂ (Nb site)", "note": "Its own record lists a doubt.", "r²SCAN": 4.11, "PBEsol": 4.54, "RPBE": 4.13, "optB86b-vdW": 4.18}, {"member": "MoP (Mo site)", "note": "Its own record lists a doubt.", "r²SCAN": 3.31, "PBEsol": 3.39, "RPBE": 3.1, "optB86b-vdW": 3.22}, {"member": "RuO₂ (Ru site)"}, {"member": "HfB₂ (Hf site)", "note": "Its own record lists a doubt.", "r²SCAN": 4.7, "PBEsol": 4.91, "RPBE": 4.54, "optB86b-vdW": 4.68}, {"member": "TaB₂ (Ta site)", "note": "Its own record lists a doubt.", "r²SCAN": 4.18, "PBEsol": 4.58, "RPBE": 4.14, "optB86b-vdW": 4.21}, {"member": "IrO₂ (Ir site)", "note": "Its own record lists a doubt.", "r²SCAN": 4.39, "PBEsol": 4.34, "RPBE": 3.77, "optB86b-vdW": 4.22}]}, {"quantity": "the binding energy of the lowest pair of the guest and a vacancy, positive where they attract, in eV", "methods_and_checks": [{"for": ["TiB₂ (Ti site)", "ZrB₂ (Zr site)", "NbB₂ (Nb site)", "MoP (Mo site)", "HfB₂ (Hf site)", "TaB₂ (Ta site)", "IrO₂ (Ir site)"], "about": "Calculated in the DFT code at 0 K, at r²SCAN's structures, which began from a learned potential's search. The other methods are single points. In compounds, activation energies were on average 51% off the measured ones, and 9 of 10 were too high. That misses our mark for the values."}, {"for": ["RuO₂ (Ru site)"], "about": "The other methods are single points. In compounds, activation energies were on average 51% off the measured ones, and 9 of 10 were too high. That misses our mark for the values."}], "members": [{"member": "TiB₂ (Ti site)", "note": "A host atom's hop limits the path, and atoms can take wrong sites well under its top. Cycles with two host atoms on wrong sites weren't tried, so the barrier is an upper bound. Its own record lists a doubt.", "r²SCAN": 0.19, "PBEsol": 0.18, "RPBE": 0.19, "optB86b-vdW": 0.2}, {"member": "ZrB₂ (Zr site)", "note": "Its own record lists a doubt.", "r²SCAN": 0.51, "PBEsol": 0.27, "RPBE": 0.33, "optB86b-vdW": 0.35}, {"member": "NbB₂ (Nb site)", "note": "Its own record lists a doubt.", "r²SCAN": 0.51, "PBEsol": 0.27, "RPBE": 0.32, "optB86b-vdW": 0.35}, {"member": "MoP (Mo site)", "note": "Its own record lists a doubt.", "r²SCAN": 0.51, "PBEsol": 0.33, "RPBE": 0.43, "optB86b-vdW": 0.42}, {"member": "RuO₂ (Ru site)"}, {"member": "HfB₂ (Hf site)", "note": "Its own record lists a doubt.", "r²SCAN": 0.54, "PBEsol": 0.32, "RPBE": 0.4, "optB86b-vdW": 0.41}, {"member": "TaB₂ (Ta site)", "note": "Its own record lists a doubt.", "r²SCAN": 0.46, "PBEsol": 0.19, "RPBE": 0.21, "optB86b-vdW": 0.26}, {"member": "IrO₂ (Ir site)", "note": "Its own record lists a doubt.", "r²SCAN": 0.0, "PBEsol": -0.01, "RPBE": 0.0, "optB86b-vdW": 0.0}]}]}